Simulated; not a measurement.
{"formula": "YCoNi2", "space_group": "R-3m", "property": "Bader charges", "method": {"name": "r²SCAN, with Bader's analysis of the density", "program": "our DFT code", "known_error": "In our tests on over 100 crystals, our DFT code's and VASP's mean charges of an element differed by 0.01 e in the median, and by about 0.3 e at most, in perchlorates, where our DFT code's match a calculation with all the electrons."}, "notes": ["Sites are numbered by element in the order of the structure's list, and are given only where an element's atoms differ by 0.05 e or more.", "A Bader charge is not an oxidation state: in a salt it's usually smaller, and in an alloy it also counts how the atoms share the space.", "Our own script averages the atoms' charges, and gives any maximum of the density on a bond between two like atoms of a non-metal or metalloid to those atoms.", "Electrons between the atoms, as in an electride, count as an atom's unless the density has a maximum there.", "The remaining notes are on the crystal's structure and ground state.", "r²SCAN puts the magnetic metals Cr, Fe and Co too low in energy beside many of their compounds, so one that has been made can seem unstable, most of all where that element is among its competing phases.", "r²SCAN can give a metal moments that are too large, or that the real one lacks, and can choose the wrong order."], "structure": {"cell": {"a": 4.954, "c": 24.308}, "sites": [["Y", "3a", 0, 0, 0], ["Y", "6c", 0, 0, 0.1385], ["Co", "3b", 0, 0, 0.5], ["Co", "6c", 0, 0, 0.3308], ["Ni", "18h", 0.1651, 0.8349, 0.4137]], "relaxed_in": "r²SCAN", "starting_structure": "a calculated one from the Open Quantum Materials Database"}, "values": {"mean_charges_e": {"Y": 1.57, "Co": -0.33, "Ni": -0.62}, "charges_of_unlike_sites_e": {"Y1": 1.66, "Y2": 1.52, "Co1": -0.58, "Co2": -0.2}, "mean_basin_volumes_Å3": {"Y": 14.4, "Co": 13.8, "Ni": 14.6}}, "ground_state": {"method": "r²SCAN", "program": "our DFT code", "energy_above_hull_meV_per_atom": 56, "magnetic_order": "ferromagnetic"}, "run_times": {"this_property": ["Our DFT code, r²SCAN single point with Bader charges (12 atoms, 500 k-points, spin-polarised): 52 s on 16 vCPUs (Intel Xeon)."]}}